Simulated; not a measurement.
{"formula": "Rb2Pb2Se2S", "space_group": "C2/m", "property": "Bader charges", "method": {"name": "r²SCAN+rVV10, with Bader's analysis of the density", "program": "our DFT code", "known_error": "In our tests on over 100 crystals, our DFT code's and VASP's mean charges of an element differed by 0.01 e in the median, and by about 0.3 e at most, in perchlorates, where our DFT code's match a calculation with all the electrons."}, "notes": ["A Bader charge is not an oxidation state: in a salt it's usually smaller, and in an alloy it also counts how the atoms share the space.", "Our own script averages the atoms' charges, and gives any maximum of the density on a bond between two like atoms of a non-metal or metalloid to those atoms.", "The values leave out spin–orbit coupling.", "The remaining notes are on the crystal's structure and ground state.", "Without spin–orbit coupling, the gap in r²SCAN+rVV10 of a compound of Pb, Bi or Po can be far wider than the real one, as it is in PbTe and Bi₂Te₃.", "With spin–orbit coupling a gap in r²SCAN+rVV10 is usually too narrow, so it needn't be nearer the real one than the gap without."], "structure": {"cell": {"a": 15.063, "b": 4.63, "c": 8.047, "beta": 117.14}, "sites": [["Rb", "4i", 0.4622, 0, 0.2485], ["Pb", "4i", 0.2003, 0, 0.2679], ["Se", "4i", 0.1531, 0, 0.5633], ["S", "2a", 0, 0, 0]], "relaxed_in": "r²SCAN+rVV10", "starting_structure": "a calculated one from the Alexandria database"}, "values": {"mean_charges_e": {"Rb": 0.8, "Pb": 0.82, "Se": -1.02, "S": -1.21}, "mean_basin_volumes_Å3": {"Rb": 29.2, "Pb": 34.0, "Se": 40.2, "S": 37.2}}, "ground_state": {"method": "r²SCAN+rVV10", "program": "our DFT code", "energy_above_hull_meV_per_atom": 73, "magnetic_order": "none"}, "notes_on_the_results": {"notes": ["The basins leave out 2% of the cell, where the density is under 0.001 electrons per bohr³."]}, "run_times": {"this_property": ["Our DFT code, r²SCAN+rVV10 single point with Bader charges (7 atoms, 200 k-points): 49 s on 4 vCPUs (Intel Xeon)."]}}